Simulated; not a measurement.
{"formula": "Cs2Th(SH)2S2", "space_group": "P-1", "property": "orbital make-up of the electronic states", "method": {"name": "r²SCAN+rVV10, with Löwdin's projections of the states", "program": "our DFT code", "known_error": "In our tests on 61 crystals, our DFT code and VASP agreed within 0.05 eV on a centre and 1 point on a share nine times in ten, but another choice of orbitals often changes a share by 10 to 60% of itself, and typically moves a centre by 0.1 eV, or by 0.3 for an early metal's d and 0.7 for a metal's p."}, "notes": ["Our DFT code projects the states on free atoms' orbitals, made orthogonal by Löwdin's method, and our own script averages over energy, so counts and shares are approximate.", "A shell's centre is the mean energy of the middle 80% of its filled states, over all its element's atoms, and its marks are the means around their 10% and 90% points. Its count includes its share of the bonds, so a formally empty shell has one too.", "Energies are from the valence-band top, and states are counted down to −12 eV, or −17 for Cs 5p, Th 6d and S 3p. A shell may have gaps between its marks, so its centre is a mean and needn't be a level. Weight in a distant band can pull a mark far out, and the centre too.", "The shares of the highest filled and the lowest empty state are means over any states that are degenerate with them. Those within 0.3 eV can differ, since a flatter band nearby can outweigh that state.", "In reality the 5f states of Th are much changed by spin–orbit coupling and by correlation, which are left out, so their figures are only a rough guide.", "The rest of the states lies in shells that aren't named, such as most elements' outer s, or in no orbital, as between the atoms. Most metals' empty p shells aren't projected on, so their neighbours' counts and shares take in part of that weight.", "The empty d shell of Cs isn't projected on, so the other atoms' shares take in part of that weight.", "The d shell of Th is wide enough to take in part of the neighbours' states, so its weight in the filled states can be too high.", "The f shell of Th is empty in the free atom, so its count is mixed in from other states, and its weight in the filled states depends much on the projection.", "r²SCAN puts the empty f levels of Th too low, so their share of the lowest empty states can be too high.", "These states are calculated without spin–orbit coupling, which would split Cs 5p, Th 5f and Th 6d.", "The remaining notes are on the crystal's structure and ground state.", "The gap in r²SCAN+rVV10 is typically 20 to 30% too narrow, by our tests."], "values": {"filled_shells": {"Cs 5p": {"electrons_per_atom": 6.0, "centre_eV": -7.53, "lower_mark_eV": -7.8, "upper_mark_eV": -7.3}, "Th 6d": {"electrons_per_atom": 2.2, "centre_eV": null, "lower_mark_eV": null, "upper_mark_eV": -0.9}, "Th 5f": {"electrons_per_atom": 0.6, "centre_eV": -0.73, "lower_mark_eV": -3.6, "upper_mark_eV": -0.2}, "H 1s": {"electrons_per_atom": 0.5, "centre_eV": -4.47, "lower_mark_eV": -5.0, "upper_mark_eV": -3.9}, "S 3p": {"electrons_per_atom": 4.8, "centre_eV": -1.39, "lower_mark_eV": -4.0, "upper_mark_eV": -0.4}}, "shares_within_0.3_eV_of_the_valence_band_top_percent": {"S 3p": 89, "Th 5f": 6, "Th 6d": 1, "the rest": 3}, "shares_within_0.3_eV_of_the_conduction_band_bottom_percent": {"Th 6d": 61, "S 3p": 11, "Th 5f": 8, "H 1s": 1, "the rest": 19}, "shares_of_the_highest_filled_state_percent": {"S 3p": 86, "Th 5f": 11, "the rest": 3}, "shares_of_the_lowest_empty_state_percent": {"Th 6d": 63, "S 3p": 11, "H 1s": 2, "the rest": 24}}, "structure": {"cell": {"a": 4.118, "b": 7.56, "c": 9.081, "alpha": 112.73, "beta": 102.71, "gamma": 91.06}, "sites": [["Cs", "2i", 0.1449, 0.6307, 0.2798], ["Th", "1a", 0, 0, 0], ["H", "2i", 0.1453, 0.8905, 0.6543], ["S", "2i", 0.174, 0.167, 0.3554], ["S", "2i", 0.4963, 0.757, -0.0006]], "relaxed_in": "r²SCAN+rVV10", "starting_structure": "a calculated one from the Alexandria database"}, "ground_state": {"method": "r²SCAN+rVV10", "program": "our DFT code", "energy_above_hull_meV_per_atom": 32, "magnetic_order": "none"}, "notes_on_the_results": {"notes": ["Part of Th 6d lies far down, among the s bands, which pull its lower mark down to −11.2 eV, and can pull its centre too, which comes out at −3.03 eV, so neither is given as a value.", "The highest energy at which Cs 5p holds most of the states is −7.17 eV, and the next band begins 2.05 eV above that."]}, "run_times": {"this_property": ["Our DFT code, r²SCAN+rVV10 single point with density of states (9 atoms, 84 k-points, 784-point k-mesh for the density of states): 37 s on 16 vCPUs (Intel Xeon)."]}}